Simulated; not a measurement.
{"formula": "SrCa2CoF8", "space_group": "P2/m", "property": "magnetic ordering temperature, exchange couplings and magnons", "method": {"name": "r²SCAN+U (U = 2.3 eV on Co) fit to collinear orders' energies, with a classical Monte Carlo", "program": "The DFT code and UppASD 6.0.2", "known_error": "On oxides and fluorides with a U it was mostly too low, and came within a quarter of the measured ordering temperature for 7 of 9 in our first test but only 1 of 11 in a second, where it gave 0.1 to 2 times the measured one, and it was far too high for a ferromagnetic iodide."}, "notes": ["The couplings are from the energies of collinear orders, with the relaxed crystal held. 14 runs were made, in cells of up to 24 atoms. The k-meshes have 30 to 40 points.", "The Curie–Weiss temperature is much rougher than an ordering temperature, and can have the wrong sign where couplings compete.", "A coupling's neighbours are the number of such pairs that an atom of its first site has, on average.", "The model lacks the coupling between spins two steps apart along a row of neighbours that repeats every 3.90 Å. Where other fits of ours had such a coupling, it made 23 of 149 otherwise stable orders unstable, so a spiral isn't ruled out for the crystal.", "With the same couplings, quantum spins S would have mean-field and Curie–Weiss temperatures (S + 1)/S times as large as these classical ones.", "With a U the couplings and magnons may still be too strong. Classical spins order too low, which can hide that in the temperature.", "The remaining notes are on the crystal's structure and ground state.", "In our tests on five chlorides and bromides, the gap in r²SCAN with a U was up to 1.5 eV too narrow. We have tested no fluoride, whose gap may be several eV too narrow.", "r²SCAN+U can choose the wrong magnetic order, or give one to a crystal that really has none."], "caution": "Some of these results are doubtful; see the notes after them.", "values": {"neel_temperature_K": 1.8, "mean_field_temperature_K": 7.6, "curie_weiss_temperature_K": -7.7, "model_keeps_the_order": true, "magnon_bandwidth_meV": 1.3, "fastest_magnon_speed_km_per_s": 0.75, "mean_spins_with_what_they_induce_μB": {"Co": 3.0}, "chief_couplings": [{"pair": "Co–Co", "distance_Å": 3.9, "neighbours": 2, "spins": "opposed", "J_meV": -0.91}, {"pair": "Co–Co", "distance_Å": 5.41, "neighbours": 2, "spins": "opposed", "J_meV": -0.08}, {"pair": "Co–Co", "distance_Å": 6.55, "neighbours": 2, "spins": "parallel", "J_meV": 0.0}]}, "structure": {"cell": {"a": 3.9, "b": 7.576, "c": 5.41, "beta": 92.22}, "sites": [["Sr", "1a", 0, 0, 0], ["Ca", "2l", 0.5, 0.2643, 0.5], ["Co", "1b", 0, 0.5, 0], ["F", "2m", 0.4934, 0, 0.7338], ["F", "2n", 0.4688, 0.5, 0.2313], ["F", "4o", 0.0163, 0.2749, 0.7527]], "relaxed_in": "r²SCAN+U (U = 2.3 eV on Co)", "starting_structure": "a calculated one from the Alexandria database"}, "ground_state": {"method": "r²SCAN+U", "program": "dft", "energy_above_hull_meV_per_atom": 53, "magnetic_order": "antiferromagnetic"}, "notes_on_the_results": {"notes": ["They are fitted to E = −Σ J e·e over pairs of unit vectors, so a positive J favours parallel spins. There are 4 couplings, out to 7.6 Å, which take in those of longer bonds. Of the couplings, 1 is too small to tell from none, and taken as none. The fit has no separate term for one bond within that reach, at 6.79 Å, so its coupling is either missing or taken in by others. The fit misses the energies by 0.00 meV per spin, where those energies span 2.0 meV per spin.", "All of one atom's couplings add up to: Co +1.97 meV. In such a sum each counts as positive where it favours this order. In the model, parallel spins lie 2.0 meV per spin above this order, with the structure held.", "In the model this order is stable against every small turn, so no spiral, canting or other order lies lower.", "In one direction its order has next to no stiffness, since its layers or chains are hardly coupled or since couplings cancel, and a lone layer or chain of such spins never quite orders. So the Monte Carlo's figure is only an estimate: the temperature at which the order spreads across the finite sample that was simulated, or across one of its layers. Whether and where the real crystal orders would depend on its anisotropy and on quantum fluctuations, which are left out.", "The magnons are from linear spin-wave theory without anisotropy. The long waves' speed in the slowest direction couldn't be settled."]}, "run_times": {"this_property": ["r²SCAN+U single point, 12 runs (24 atoms, spin-polarised): from 7 s (36 k-points) to 17 s (40 k-points) on 16 vCPUs (AMD EPYC), summing to 2.1 min.", "r²SCAN+U single point, 2 runs (24 atoms, 30 k-points, spin-polarised): 31 to 35 s each on 4 vCPUs (AMD EPYC).", "UppASD, classical Heisenberg Monte Carlo temperature scan with the model's ground state and spin waves (2 spins and 6 couplings per cell, supercells of some thousands of spins): 28 s on 16 vCPUs (AMD EPYC).", "Together these used 45 vCPU-minutes."]}}